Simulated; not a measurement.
{"step": "Zn(C2H5)2* → Zn(C2H5)* + C2H5*", "face": "Cu(111)", "about": "Part of a network of reactions for the thermal atomic layer deposition of Cu on itself. The slab was cut from the crystal at rev-vdW-DF2's lattice (a = 3.608 Å), and is 6.2 Å thick, with its lowest 50% of atoms held. In rev-vdW-DF2's tests of this slab with Cl, CO and an adatom, a finer k-mesh than the energies' moved an energy of adsorption by up to 0.02 eV (1.4%), a wider cell (where the site was the same) by 0.03 eV (2.2%), and more held layers by 0.04 eV (3.0%), where the percentages are of those energies' mean size.", "method": "Plane-wave PAW DFT in our DFT code. rev-vdW-DF2 made the structures and vibrations, from starts that learned potentials proposed, and r²SCAN+rVV10, optB88-vdW and RPBE are single points on those structures. optB88-vdW is close kin to rev-vdW-DF2, so their agreement shows little, and RPBE has no dispersion, so it binds large fragments too weakly. A star marks what is adsorbed. Each fragment is alone in its cell on a clean face, where a film that grows is crowded and rough. Energies are electronic, with no zero-point energy unless they say so. The slab is Cu64, with its lowest 32 atoms held, in a cell of 0.90 nm² by 25 Å, with a dipole correction. Its k-mesh is 2×2 shifted for structures and 4×4 shifted for energies, which are extrapolated from a Gaussian smearing of 0.2 eV. Each energy had a search for lower electronic states. rev-vdW-DF2's also tested for a magnet, and the other methods have spin only where it found one. Wavenumbers are with the slab held still, so by the reduced mass the stretch of a bond to one of its atoms is too low, by up to about half where that atom is much the lighter. Reactants and products are each at their lowest found, and apart, from runs that aren't among those timed here. For a metal complex that any cycle doses, a whole silane, H2, O2, O3 and N2O, that is only among the forms in which it lands from the gas. Free molecules and solids were relaxed in rev-vdW-DF2 too, in cells and meshes of their own, and each method has one cutoff for them and the slab. Atoms count as bonded within 1.22 times the sum of their covalent radii plus 0.1 Å, and hollows of different stacking aren't told apart.", "search": "The learned potential PET-MAD began 18 scans and 40 guesses with the bonds half made, and refined the lowest, which it also tried at 24 other places. Another learned potential climbed from 32 copies of the lowest tops. DFT tried 3 of the lowest paths, and a lower one may exist. Moves between sites and conformers are taken to be faster than the step. One calculator jumped between all these structures, which is the likely cause of any warning on its trajectory's energy.", "known_errors": ["Against 15 barriers of small molecules on Ru, Rh, Ir and NiAl, derived from measurements (three are those of functionals that match molecular beams, one of them RPBE), the mean absolute error was 0.41 eV (46% of the mean size) in rev-vdW-DF2, 0.50 (55%) in r²SCAN+rVV10, 0.35 (39%) in optB88-vdW and 0.16 (18%) in RPBE. On average rev-vdW-DF2 put the 7 from the gas 0.56 eV (77%) too low, the 5 splittings on the surface 0.29 eV (31%) too low and the 3 recombinations 0.28 eV (22%) too high. In rev-vdW-DF2, 29 differences between them of over 0.2 eV (0.87 on average) were 58% off, and 86% had the right sign. So rev-vdW-DF2 missed our pass mark (0.2 eV and 25%, with differences under 50% off and 85% right in sign). RPBE met it. Trends between faces are barely tested. No measured case had a halogen, a precursor or a large ligand, or was on Mo or a silicide.", "In all 26 whole reactions that were checked against tabulated enthalpies (of metal halides, carbonyls and RuO₄), all four methods put the way from the gaseous precursor to the film too far uphill, by a mean 1.6 to 1.9 eV a molecule (47% to 57% of the mean size). Their spread doesn't show this error, and how it's shared among the steps is unknown.", "A random 162 steps were searched again on PET-MAD alone, about three times as hard and from another seed. In rev-vdW-DF2 its top was over 0.1 eV lower (about 14% of a typical barrier) in 24, and that much higher in 11. Only 10 of the lower ones were converged saddles that lead to the products, and those were at most 0.5 eV lower.", "As a test of the program alone, VASP made r²SCAN+rVV10 single points on the same structures for 1099 steps of smaller fragments without spin. Its barriers differed from our DFT code's by a mean 0.004 eV (0.6% of their mean size), and by at most 0.03."], "outcome": "On the lowest proposed path DFT found no saddle, and its start relaxed straight to the products. The top is no stationary point: DFT relaxed it with its reacting coordinates held where PET-MAD's path was highest, and with springs on any other bond within the adsorbate that was about to part.", "top_above_the_free_molecule_eV": {"rev-vdW-DF2": -0.81, "r²SCAN+rVV10": -1.25, "optB88-vdW": -0.88, "RPBE": 0.4, "range": "1.65 eV, 198% of their mean size (0.44 eV without RPBE)", "signs": "differ, but only by RPBE's"}, "rates": {"about": "By transition-state theory, at kT/h over the highest in free energy of the top and the two sides, with no tunnelling, diffusion or count of equivalent paths. Where two fragments meet, a constant is per site, and is to be multiplied by both coverages. The adsorbate's atoms vibrate harmonically on a rigid slab, with imaginary modes and those under 50 cm⁻¹ raised to that, which understates the entropy of what is loosely bound.", "°C": [200, 300, 400], "backward": {"rev-vdW-DF2_zero_point_change_to_the_top_eV": -0.01, "rev-vdW-DF2_prefactor_over_the_top_at_300_°C_per_s": "6.3e+11", "log10_rate_constant_per_s": {"rev-vdW-DF2": [9.0, 9.5, 9.9], "r²SCAN+rVV10": [9.4, 9.8, 10.1], "optB88-vdW": [9.4, 9.8, 10.1], "RPBE": [7.3, 8.1, 8.6], "range": [2.1, 1.7, 1.5], "range_without_RPBE": [0.4, 0.3, 0.2]}}}, "in_rev-vdW-DF2": {"apart": {"Zn(C2H5)*": "Zn to 3 Cu", "C2H5*": "C to 2 Cu"}, "along_the_path": {"top": {"eV_against_the_top_on_the_structures_mesh": 0.0, "parting_Zn1–C9_Å": 2.21, "bonded": "Zn to 3 Cu; C to 1 Cu"}, "after": {"eV_against_the_top_on_the_structures_mesh": -0.25, "parting_Zn1–C9_Å": 4.0, "bonded": "Zn to 3 Cu; C to 2 Cu"}}, "at_the_top": {"bonds_to_the_slab_Å": {"Zn1–Cu(s)": [2.47, 2.52, 2.53], "C9–Cu(s)": [2.19]}, "own_bonds_Å": {"Zn1–C2": 1.98, "C2–C5": 1.52, "Zn1–C9": 2.21, "C9–C12": 1.53}, "bader_charge_e": -0.0, "bader_charges_e": {"Zn1": 0.6, "C2": -0.26, "C5": 0.03, "C9": -0.31, "C12": 0.03}, "work_function_eV": {"clean": 5.02, "with_it": 4.5}, "d_band_centre_of_the_bonded_atoms_when_clean_eV": -2.44, "largest_move_of_a_slab_atom_Å": 0.29, "wavenumbers_cm-1": "25 43 56 59 63 80 88 123 160 180 208 227 247 328 478 490 597 849 895 920 926 971 1000 1106 1125 1182 1210 1351 1356 1372 1397 1423 1426 1431 1439 2867 2879 2886 2905 2922 2936 2962 2964 2974 2979", "structure_Å": "Zn1 0.00 0.00 2.07; C2 0.10 1.24 3.61; H3 -0.52 0.79 4.40; H4 1.15 1.20 3.96; C5 -0.31 2.68 3.33; H6 -0.22 3.32 4.23; H7 0.31 3.14 2.55; H8 -1.36 2.75 2.99; C9 -0.06 -2.18 2.43; H10 -0.87 -1.80 3.09; H11 -0.46 -3.16 2.10; C12 1.25 -2.39 3.19; H13 1.08 -2.99 4.10; H14 1.99 -2.91 2.57; H15 1.72 -1.44 3.51; Cu(s) -1.28 0.51 -0.04; Cu(s) 0.02 -1.72 0.29; Cu(s) 1.31 0.52 -0.04"}}, "notes": ["Zn(C2H5)2* has no energy, as it relaxed to Zn(C2H5)* + C2H5*."], "doubts": ["Some of these results are doubtful; see the notes after them."], "notes_on_the_results": {"doubts": ["On PET-MAD the molecule broke as it landed in 14 of 112 tries, so it probably also has a faster way to split than this one."]}, "run_times": ["a search for a fragment's poses with the learned potential PET-MAD (79 atoms): 1,924 s on 16 vCPUs (Intel Xeon).", "a search for a step's saddles with the learned potential PET-MAD (79 atoms): 859 s on 16 vCPUs (AMD EPYC).", "rev-vdW-DF2 search for a saddle and its ends in our DFT code, with the learned potential PET-MAD choosing the steps, 2 runs (79 atoms): 119 to 949 s each on 16 vCPUs (AMD EPYC).", "rev-vdW-DF2 relaxation of a slab in our DFT code (64 atoms): 33 s on 16 vCPUs (AMD EPYC).", "rev-vdW-DF2 single point on a slab in our DFT code, with a search for lower electronic states, 3 runs (64 to 79 atoms): 22 to 385 s each on 16 vCPUs (AMD EPYC).", "r²SCAN+rVV10 single point on a slab in our DFT code, with a search for lower electronic states, 2 runs (64 to 79 atoms): 210 to 455 s each on 16 vCPUs (AMD EPYC, Intel Xeon).", "optB88-vdW single point on a slab in our DFT code, with a search for lower electronic states, 2 runs (64 to 79 atoms): 73 to 76 s each on 16 vCPUs (AMD EPYC, Intel Xeon).", "RPBE single point on a slab in our DFT code, with a search for lower electronic states, 2 runs (64 to 79 atoms): 50 to 51 s each on 16 vCPUs (AMD EPYC).", "searches for saddles and their ends with a learned potential, and not DFT (79 atoms): 38 s on one shared H100.", "rev-vdW-DF2 force constants of an adsorbate by finite differences in our DFT code, 3 runs (79 atoms): 437 to 894 s each on 16 vCPUs (AMD EPYC, Intel Xeon)."]}